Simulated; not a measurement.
{"formula": "Fr2NiBr5", "space_group": "I4mm", "property": "effective masses", "method": {"name": "r²SCAN+U+rVV10 without spin–orbit coupling or phonons, as the bare bands' conductivity masses, averaged over each edge's carriers at 300 K", "program": "The DFT code and BoltzTraP2 26.3.1", "known_error": "We have no test on magnets, whose masses depend strongly on the functional and the U."}, "notes": ["A carrier's mass is the harmonic mean over directions.", "The distance to the next band is the least at one k-point, among the states within 0.1 eV of the edge.", "A density-of-states mass is that of one band with both spins which would hold as many carriers.", "The moments are held in their order, which a real crystal may have lost at 300 K. Another order, even of nearly the same energy, can halve or double a heavy mass.", "These masses can depend strongly on the U, and with the same U two codes differed by a quarter in one of our tests. Real carriers in such a crystal may hop as small polarons, which are left out.", "Coordinates of k are in the reciprocal axes of the conventional cell.", "The remaining notes are on the crystal's structure and ground state.", "Nearly all the compounds of Fr from which the hull is built are copies of like elements' compounds, so a missing competing phase is likelier than usual.", "In our tests on five chlorides and bromides, the gap in r²SCAN with a U was up to 1.5 eV too narrow.", "With spin–orbit coupling a gap in r²SCAN+U+rVV10 is usually too narrow, so it needn't be nearer the real one than the gap without.", "r²SCAN+U+rVV10 can choose the wrong magnetic order, or give one to a crystal that really has none."], "caution": "Some of these results are doubtful; see the notes after them.", "values": {"electron_mass_mₑ": 2.6, "electron_masses_by_direction_mₑ": {"in the ab plane": 1.8, "along c": 34}, "electron_density_of_states_mass_mₑ": 2.8, "effective_density_of_conduction_states_at_300_K_per_cm3": 1.2e+20, "conduction_bottom_at": "zone-boundary point k = (0.5, 0.5, 0.5)", "distance_to_the_next_conduction_band_of_its_spin_eV": 4.68, "distance_to_the_conduction_bottom_of_the_other_spin_eV": 1.56, "hole_mass_mₑ": 2.0, "hole_masses_by_direction_mₑ": {"in the ab plane": 1.5, "along c": 6.7}, "hole_density_of_states_mass_mₑ": 3.1, "effective_density_of_valence_states_at_300_K_per_cm3": 1.4e+20, "valence_top_at": "Γ", "distance_to_the_next_valence_band_of_its_spin_eV": 0.0, "distance_to_the_valence_top_of_the_other_spin_eV": 0.04}, "structure": {"cell": {"a": 7.588, "c": 10.429}, "sites": [["Fr", "4b", 0, 0.5, 0], ["Ni", "2a", 0, 0, 0.2153], ["Br", "2a", 0, 0, 0.9782], ["Br", "8c", 0.2221, 0.2221, 0.2513]], "relaxed_in": "r²SCAN+U+rVV10 (U = 2.4 eV on Ni)", "starting_structure": "a guess, made by putting other elements into another crystal's structure, with its cell estimated from like compounds, by learned potentials and a fit to DFT's volumes"}, "ground_state": {"method": "r²SCAN+U+rVV10", "program": "dft", "energy_above_hull_meV_per_atom": 106, "magnetic_order": "ferromagnetic"}, "notes_on_the_results": {"notes": ["Spin–orbit coupling, which is left out, takes much of r²SCAN+U+rVV10's gap, so the real masses may be far from these, and even several times lighter.", "The gap of these bands, 0.26 eV, is well under HSE06's, 0.88, but HSE06 can overstate the gaps of such compounds, so either may be the nearer.", "The real crystal may be a metal, without these band edges."]}, "run_times": {"this_property": ["r²SCAN+U+rVV10 single point with band energies, 6 runs (8 atoms, 256 k-points, spin-polarised): from 57 s (bands at 31 k-points) to 2.8 min (bands at 320 k-points) on 16 vCPUs (Intel Xeon), summing to 12 min.", "BoltzTraP2, band interpolation and Boltzmann transport (8 atoms, 8 bands, 432 irreducible k-points): 12 s on 4 vCPUs (Intel Xeon).", "Together these used 3.1 vCPU-hours."]}}